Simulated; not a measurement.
{"formula": "Rb2PdBr4Cl2", "space_group": "I4/mmm", "property": "electric field gradients and quadrupole couplings", "method": {"name": "r²SCAN+rVV10", "program": "dft", "known_error": "In our tests on 74 crystals, 83 quadrupole couplings of various elements lay typically 10% from the measured ones, and within 25% four times in five, though small ones can be far off."}, "notes": ["The gradients are for atoms at rest. Vzz is the tensor's principal value of largest size. A coupling is the size of eQVzz/h, for the isotope's tabulated quadrupole moment Q (Stone, IAEA, INDC(NDS)-0833, 2021)."], "caution": "The crystal's structure or ground state is in some doubt; see the notes after the results.", "structure": {"cell": {"a": 7.169, "c": 10.181}, "sites": [["Rb", "4d", 0, 0.5, 0.25], ["Pd", "2a", 0, 0, 0], ["Br", "8h", 0.2448, 0.2448, 0], ["Cl", "4e", 0, 0, 0.2294]], "relaxed_in": "r²SCAN+rVV10", "starting_structure": "a calculated one from the Alexandria database"}, "values": {"sites": {"Rb": {"Vzz_1e21_V_per_m2": -0.35, "asymmetry": 0.0, "isotope": "87Rb", "quadrupole_coupling_size_MHz": 1.13, "highest_NQR_line_MHz": 0.566}, "Pd": {"Vzz_1e21_V_per_m2": null}, "Br": {"Vzz_1e21_V_per_m2": 55.9, "asymmetry": 0.0, "isotope": "79Br", "quadrupole_coupling_size_MHz": 417, "highest_NQR_line_MHz": 209}, "Cl": {"Vzz_1e21_V_per_m2": 26.1, "asymmetry": 0.0, "Vzz_axis": "along c (towards a neighbouring Pd)", "isotope": "35Cl", "quadrupole_coupling_size_MHz": 51.5, "highest_NQR_line_MHz": 25.7}}}, "ground_state": {"method": "r²SCAN+rVV10", "program": "dft", "energy_above_hull_meV_per_atom": 4, "magnetic_order": "none"}, "notes_on_the_results": {"notes": ["In 10²¹ V/m², Vzz comes out as −0.19 (asymmetry 0.00) at Pd. That isn't given as a value, since it's what is left of large parts that cancel, on which our codes have disagreed.", "By Löwdin's projections, Cl's p orbital along the axis of Vzz holds 1.53 electrons, and the two across it 1.96 each on average. These counts move charge from anions to cations, so they compare only between sites with like neighbours, and to about 0.03 electron. In our tests such counts followed large changes of a gradient, but not always those of about 10%.", "The remaining notes are on the crystal's structure and ground state.", "In r²SCAN+rVV10, a gap as narrow as this crystal's is often half the real one, or less."]}, "run_times": {"this_property": ["r²SCAN+rVV10 single point with electric field gradients (9 atoms, 144 k-points): 16 s on 4 vCPUs (Intel Xeon).", "r²SCAN+rVV10 single point (9 atoms, 144 k-points): 11 s on 4 vCPUs (AMD EPYC).", "Together these used 1.8 vCPU-minutes."]}}